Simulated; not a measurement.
{"formula": "GaAl2N3", "space_group": "Cc", "property": "piezoelectric response", "method": {"name": "r²SCAN, from the Berry phases and stresses of strained cells, the Born charges and the vibrations at Γ, at 0 K", "program": "dft", "known_error": "In our tests of r²SCAN on three crystals like wurtzite, d₃₃ was 2 to 20% from the measured one, and a soft crystal's coefficients, or those whose electrons' and atoms' parts largely cancel, can be much further off."}, "notes": ["The coefficients are the independent ones of one domain, in Voigt's notation, with x along a and y in the plane of a and b. e is for a held strain, and d for a free crystal.", "The remaining notes are on the crystal's structure and ground state.", "The gap in r²SCAN is typically 20 to 30% too narrow, by our tests."], "values": {"largest_longitudinal_e_C_per_m2": 0.53, "largest_longitudinal_d_pC_per_N": 1.5, "largest_shear_d_pC_per_N": 2.5, "size_of_hydrostatic_d_pC_per_N": 0.0, "largest_longitudinal_g_mV_m_per_N": 18.9, "largest_thickness_coupling_k2_percent": 0.8, "largest_shear_thickness_coupling_k2_percent": 1.5, "largest_clamped_film_e31f_C_per_m2": 0.47, "largest_harvesting_figure_GPa": 2.9, "e_C_per_m2": {"e11": 0.38, "e12": -0.37, "e13": -0.01, "e15": 0.26, "e24": 0.28, "e26": -0.37, "e31": 0.26, "e32": 0.26, "e33": -0.53, "e35": 0.0}, "d_pC_per_N": {"d11": 1.0, "d12": -1.0, "d13": 0.0, "d15": 1.4, "d24": 1.6, "d26": -2.0, "d31": 0.7, "d32": 0.7, "d33": -1.4, "d35": 0.0}, "elastic_constants_GPa": {"C11": 412, "C12": 121, "C13": 84.2, "C22": 412, "C23": 84.6, "C33": 450, "C44": 108, "C55": 108, "C66": 145, "C15": 52.8, "C25": -52.8, "C35": -0.6, "C46": -53.1}}, "structure": {"cell": {"a": 5.403, "b": 9.359, "c": 5.404, "beta": 109.48}, "sites": [["Ga", "4a", 0, 0.0844, 0], ["Al", "4a", 0, 0.2512, 0.4998], ["Al", "4a", 0.4993, 0.0831, 0.4998], ["N", "4a", 0.3692, 0.4123, 0.118], ["N", "4a", 0.3716, 0.245, 0.6281], ["N", "4a", 0.3837, 0.083, 0.1286]], "relaxed_in": "r²SCAN", "starting_structure": "a calculated one from the Alexandria database"}, "ground_state": {"method": "r²SCAN", "program": "dft", "energy_above_hull_meV_per_atom": 18, "magnetic_order": "none"}, "notes_on_the_results": {"notes": ["The longitudinal e is largest in size along (x, y, z) = (−0.47, 0.82, 0.34), at +0.53 C/m². Of that, −0.82 comes from the electrons with the atoms held, and +1.35 from the atoms' shifts.", "A plate's most nearly longitudinal thickness vibration has a coupling k² of up to 0.8%, with the plate's normal along (x, y, z) = (−0.47, 0.82, 0.34). Along it, the static permittivity with the cell held is 8.6, and the stiffness against stretching is 450 GPa. A shear thickness vibration's k² is up to 1.5%, with the normal along b. Its motion is along (x, y, z) = (0.82, 0.00, −0.58), with an e of 0.46 C/m² in size and a stiffness at zero field of 183 GPa. The static permittivity along that normal is 8.6.", "In a film that its substrate holds in the plane, the transverse coefficient e₃₁,f, which is the charge on its faces for a stretch in the plane, is up to 0.47 C/m² in size, with the film's normal along (x, y, z) = (0.40, 0.71, 0.58). With that normal, e₃₁,f is −0.47 C/m² for a stretch along (x, y, z) = (−0.28, −0.50, 0.82), against +0.45 for one across that. Of the −0.47, +0.71 comes from the electrons with the atoms held, and −1.18 from the atoms' shifts. The harvesting figure e₃₁,f²/ε is up to 2.9 GPa, with the normal along (x, y, z) = (0.40, 0.71, 0.58), where the film's relative permittivity is 8.6.", "In size, the largest longitudinal d is 1.5 pC/N, along (x, y, z) = (−0.46, 0.82, 0.34). The largest voltage coefficient g of a plate with electrodes on its faces, which is d over the free crystal's permittivity, both along its normal, is 18.9 mV m/N, along (x, y, z) = (−0.46, 0.82, 0.34). The largest shear coefficient of any cut is 2.5 pC/N in size, with the field along b, and the shear in a plane that contains the field. The hydrostatic coefficient, which is the polarisation that an equal pressure on all sides gives, is 0.0 pC/N in size.", "The remaining notes are on the crystal's structure and ground state.", "Another structure of this formula, one from the Materials Project in space group Cm, lies 12 meV per atom below the crystal."]}, "run_times": {"this_property": ["r²SCAN DFPT Γ-point phonons, permittivity and Born charges with their ground state (12 atoms, 80 k-points, further k-points of its own for the field's response): 26 s on 16 vCPUs (AMD EPYC).", "r²SCAN single point with Berry-phase polarisation, 9 runs (12 atoms, 5×5×5 k-mesh): 20 to 31 s each on 4 vCPUs (AMD EPYC), summing to 3.6 min.", "Together these used 22 vCPU-minutes."]}}